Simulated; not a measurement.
{"formula": "Na2Ta4O11", "space_group": "R-3c", "property": "point defect", "of": {"defect": "interstitial O"}, "method": {"name": "r²SCAN supercell at one k-point, searched from several starting structures in PBEsol, relaxed in VASP, given its energies by single points in our DFT code, corrected for its size, and set against HSE06's band edges", "program": "VASP 6.6.1 for the supercells' structures, with our DFT code for their energies, our DFT code for the band edges and the permittivity, and pydefect 0.10.1 for the correction", "known_error": "This sort of defect wasn't checked systematically, but donors' levels deeper than 0.1 eV were 0.4 eV from measured ones on average, and anion vacancies' 0.6 eV; formation energies were 0.5 eV off for Schottky and Frenkel pairs, nearly all in halides, and a like calculation of neutral oxygen vacancies was 0.8 eV off. All those tests but the oxygen vacancies' had VASP's energies for the supercells, and not our DFT code's. The cells weren't relaxed again in our DFT code, which would usually change the energies only slightly. A capture's relaxation and emission peak are more sensitive to that."}, "notes": ["Charges from +4 to −2 were calculated, in a supercell of 102 atoms whose images lie 10.8 Å apart. There, at one mean-value k-point, away from Γ, VASP relaxed 23 defect structures with PBEsol, and then, with r²SCAN, the best at each charge that the defect held. A relaxation stops, often at its first step in the second functional, once it is predicted to gain under 4 meV more in the first or 8 meV in the second, and that gain is counted. One that runs out of steps may have up to 50 meV left. The size correction (after Kumagai and Oba) uses a static permittivity of 43 to 75 by axis.", "The remaining notes are on the crystal's structure and ground state.", "In a wide-gap oxide of Ti, V, Nb, Ta, Mo or W, the gap in r²SCAN is typically 0 to 15% below the measured edge of absorption, by our tests.", "With spin–orbit coupling a gap in r²SCAN is usually too narrow, so it needn't be nearer the real one than the gap without."], "caution": "Some of these results are doubtful; see the notes after them.", "values": {"host_band_gap_eV": 5.01, "stable_charges": [3, 2, 1, 0, -2], "further_charges_may_be_stable": true, "transition_levels": [{"charges": "+3/+2", "above_valence_band_eV": 0.71, "below_conduction_band_eV": 4.3}, {"charges": "+2/+1", "above_valence_band_eV": 0.94, "below_conduction_band_eV": 4.08}, {"charges": "+1/0", "above_valence_band_eV": 1.46, "below_conduction_band_eV": 3.55}, {"charges": "0/-2", "above_valence_band_eV": 2.35, "below_conduction_band_eV": 2.67}], "formation_energy_with_fermi_level_at_valence_band_top_eV": {"+3": -0.83, "+2": -0.12, "+1": 0.82, "0": 2.27, "-1": 5.05, "-2": 6.96}, "formation_energy_with_fermi_level_in_mid_gap_eV": 1.95, "growth_for_these_energies": {"favours_the_defect": "most", "chemical_potentials_from_elements_at_0_K_eV": {"O": -1.1}, "in_equilibrium_with": ["O₂ gas at 1000 K and 1 bar"]}, "opposite_growth": {"chemical_potentials_from_elements_at_0_K_eV": {"O": -4.14}, "in_equilibrium_with": ["solid NaTaO₃ from the Materials Project", "solid NaTa₃O₆ from our own calculations"], "adds_to_formation_energy_eV": 3.04}, "unpaired_electrons": {"+3": 1, "+2": 0, "+1": 1, "0": 0, "-2": 0}, "capture_of_a_carrier": {"charge_before": -1, "captures": "hole", "zero_phonon_line_eV": 2.77, "relaxation_energy_eV": null, "mean_phonon_energy_meV": null, "huang_rhys_factor": null, "classical_barrier_to_nonradiative_capture_eV": null, "emission_peak_if_radiative_eV": null, "emission_width_at_300_K_eV": null}}, "structure": {"cell": {"a": 6.212, "c": 36.685}, "sites": [["Na", "12c", 0, 0, 0.1655], ["Ta", "6b", 0, 0, 0], ["Ta", "18e", 0.3633, 0, 0.25], ["O", "12c", 0, 0, 0.0939], ["O", "18e", 0.752, 0, 0.25], ["O", "36f", 0.0319, 0.2775, 0.5307]], "relaxed_in": "r²SCAN", "starting_structure": "a measured one from the Crystallography Open Database"}, "ground_state": {"method": "r²SCAN", "program": "our DFT code", "energy_above_hull_meV_per_atom": 0, "magnetic_order": "none"}, "notes_on_the_results": {"notes": ["Aligned by the mean electrostatic potential, HSE06's valence-band top lies 0.71 eV below r²SCAN's, and its conduction-band bottom 0.31 eV above r²SCAN's, whose gap is 3.99 eV with the supercell's settings. These values leave out spin–orbit coupling, which narrows the ground state's gap by 0.13 eV. Unless it is said below, a deep level stays put while those edges move, so its depth changes by that edge's shift.", "The formation energies and levels are from single points in our DFT code with r²SCAN, at the same k-point, on the structures that VASP relaxed: the perfect cell's and the defect's at charges of +4, +3, +2, +1, 0, −1 and −2. The elements' energies are our DFT code's too, as the chemical potentials are. The structures, the spins, the orbitals that decide which states count and the relaxation that follows a capture are VASP's. So are r²SCAN's own gap and band edges above, and the energy by which the perfect crystal traps a carrier, which therefore compares only roughly with the energies here.", "The level (0/−2) takes more than one electron at once (negative U), and there the charge −1 lies 0.43 eV higher. It isn't clear whether one of its orbitals shifts with a band edge from r²SCAN to HSE06, which leaves its level (+4/+3) unsettled.", "At a charge of −2, it has 2 Ta at 1.99 Å, 1 Na at 2.26 Å and 2 O at 2.32 to 2.40 Å, and one O atom has moved 1.3 Å away from it. At a charge of 0, it has 1 O at 1.48 Å. At a charge of +1, with one unpaired electron and 88% of the atoms' spin on two O, it has 1 O at 1.35 Å. At a charge of +2, it has 2 O at 1.47 Å. At a charge of +3, with one unpaired electron and 72% of the atoms' spin on three O, it has 2 O at 1.38 Å.", "From its element at 0 K, whatever else that would form, it costs 1.10 eV less.", "At a charge of −1 the defect can capture a hole from the valence-band top, which frees 2.77 eV. The energy that the atoms then give to phonons is uncertain, since before they move the captured carrier may lie partly in a band, so it isn't given, and nor is what follows from it. Any error in HSE06's gap passes into these energies. This capture is at the level (0/−1), 2.77 eV above the valence-band top and 2.24 eV below the conduction-band bottom. That isn't among the levels above, since the state at a charge of −1 misses being stable by 0.43 eV where it comes nearest. In that state, with one unpaired electron and 91% of the atoms' spin on two O, it has 2 Ta at 2.01 to 2.07 Å, 2 O at 2.03 to 2.40 Å and 1 Na at 2.36 Å, and one O atom has moved 1.1 Å away from it. The hole is taken from its band's edge, though by this method it first traps itself in this crystal, by 0.77 eV, which would lower the zero-phonon line by as much.", "The energy at a charge of +4 turns on whether one of its orbitals shifts with a band edge from r²SCAN to HSE06, so neither that nor its levels are settled. Whether a charge more positive than +3 is stable isn't known, since that turns on an energy that this method can't give.", "These numbers aren't settled, and are only for information. With the Fermi level at the valence-band top, the formation energy came out at −0.94 eV at a charge of +4. Counted from the valence-band top, the runs put the level (+4/+3) at 0.10 eV.", "O₂ is taken as no richer than at 1000 K and 1 bar, and all else is at 0 K. With the Fermi level less than 0.28 eV above the valence-band top, or less than 1.53 eV below the conduction-band bottom, its energy is below zero, so it would form until it had pushed the Fermi level back.", "By this method, the last hole at a charge of +3 is bound hardly more deeply, if at all, than one that traps itself in the perfect crystal, which gains 0.77 eV with its self-interaction avoided. So it may belong or pass to the host, and that charge may not be stable. The charge +2 is stable by only 0.11 eV, which is within this method's error, so it may not be stable at all. Each charge's spin was chosen at a k-point that splits degenerate levels, and in PBEsol unless another came close there, so a higher one may be the true one. Only its likeliest places were calculated, so a lower one may have been missed. Only the nearest neighbours are listed, so longer bonds may be left out. In such a compound of Ta, HSE06's gap may be too wide as well as too narrow, and the levels' depths err with it. The edges' error also passes into the formation energies of charged states, and of those with a shallow or localised carrier.", "The remaining notes are on the crystal's structure and ground state.", "The ground state's band edges weren't searched for again with spin–orbit coupling, so its gap with that may be too wide."]}, "run_times": {"this_property": ["Our DFT code, r²SCAN single point (34 atoms, 32 k-points): 26 s on 4 vCPUs (Intel Xeon).", "Our DFT code, HSE06 single point (34 atoms, 16 k-points): 34 s on 16 vCPUs (AMD EPYC).", "Our DFT code, r²SCAN single point with band energies (34 atoms, 50 k-points, bands at 4 k-points): 13 s on 4 vCPUs (AMD EPYC).", "Our DFT code, r²SCAN DFPT Γ-point phonons, permittivity and Born charges with their ground state (34 atoms, 32 k-points, further k-points of its own for the field's response): 93 s on 16 vCPUs (AMD EPYC).", "pydefect, finite-size charge corrections, 25 runs: 2 to 3 s each on 4 vCPUs, summing to 53 s.", "Our DFT code, r²SCAN single point, 8 runs (1 k-point): from 36 s (102 atoms) to 2.4 min (103 atoms, spin-polarised, charged cell) on 4 vCPUs (Intel Xeon), summing to 13 min.", "Its runs, timed or not, include those on the perfect crystal, and any on an element, but not those behind its hull of competing phases."]}}